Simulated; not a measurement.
{"formula": "BiGaSe3", "space_group": "Ama2", "property": "one free layer's structure and bands, and the energy to peel it off the crystal", "method": {"name": "r²SCAN+rVV10, with HSE06 for the gap that is marked so", "program": "dft", "known_error": "In our tests its exfoliation energies lay within the wide scatter of measurements for three crystals and 35% under the one measurement for a fourth, the gaps of 11 monolayers were on average a fifth narrower than tunnelling spectra give on a substrate (which itself narrows them), and the ionisation energies of three dichalcogenides were within 0.15 eV of the usual values on a substrate, so that with the narrow gaps their affinities came out 0.4 to 0.6 eV too large, while wide-gap BN's ionisation energy was 1.5 eV too small. Those tests were all without HSE06."}, "notes": ["X lies along the layer's a, and Y along its b.", "The layer's other figures leave out spin–orbit coupling.", "The shortest contact between the crystal's layers is Se–Se.", "The layer was relaxed with about 14 Å of vacuum between its images, keeping its symmetry, and wasn't tested for distortions or unstable vibrations. Its cell is converged to about 0.3% by its stress, with any steps made between relaxations in fixed cells.", "The space group and the ground state are the bulk crystal's, as are the sizes of the errors in the later notes, though their warnings about the method hold for the layer too.", "The remaining notes are on the crystal's structure and ground state.", "Without spin–orbit coupling, the gap in r²SCAN+rVV10 of a compound of Pb, Bi or Po can be far wider than the real one, as it is in PbTe and Bi₂Te₃.", "With spin–orbit coupling a gap in r²SCAN+rVV10 is usually too narrow, so it needn't be nearer the real one than the gap without."], "caution": "Some of these results are doubtful; see the notes after them.", "structure": {"free_layer": {"layer_group_in_its_standard_setting": "pm2_1n", "cell": {"a": 3.998, "b": 6.514, "gamma": 90.0}, "columns": ["element", "x", "y", "height_Å"], "atoms": [["Bi", 0.5, 0.5282, -1.952], ["Bi", 0.0, 0.0282, 1.952], ["Ga", 0.0, 0.9729, -2.989], ["Ga", 0.5, 0.4729, 2.989], ["Se", 0.5, 0.8151, -4.066], ["Se", 0.0, 0.3251, -3.555], ["Se", 0.0, 0.8161, -0.813], ["Se", 0.5, 0.316, 0.813], ["Se", 0.5, 0.8251, 3.555], ["Se", 0.0, 0.3151, 4.066]], "relaxed_in": "r²SCAN+rVV10"}, "bulk_crystal": {"cell": {"a": 4.016, "b": 22.256, "c": 6.473}, "sites": [["Bi", "4b", 0.25, 0.162, 0], ["Ga", "4b", 0.25, 0.3841, 0.0517], ["Se", "4b", 0.25, 0.0681, 0.7096], ["Se", "4b", 0.25, 0.2865, 0.2119], ["Se", "4b", 0.25, 0.4114, 0.6988]], "relaxed_in": "r²SCAN+rVV10", "starting_structure": "a calculated one from the Alexandria database"}}, "values": {"exfoliation_energy_meV_per_Å2": 13.0, "exfoliation_energy_meV_per_atom": 34, "exfoliation_energy_from_a_better_stacking_meV_per_Å2": 16.0, "layer_band_gap_eV": 1.83, "layer_gap_is_direct": false, "layer_least_direct_gap_eV": 2.21, "layer_valence_top_at": "a point 0.4 of the way from Γ to X", "layer_conduction_bottom_at": "Γ", "layer_band_gap_hse06_eV": 2.2, "layer_band_gap_with_spin_orbit_eV": 1.43, "layer_ionisation_energy_eV": 6.03, "layer_electron_affinity_eV": 4.2, "layer_magnetic_order": "none", "layer_thickness_between_outermost_nuclei_Å": 8.13, "layer_strain_when_freed_percent": {"least": -0.5, "greatest": 0.6}, "layer_spacing_in_the_crystal_Å": 11.13, "shortest_contact_between_layers_Å": 3.64}, "ground_state": {"method": "r²SCAN+rVV10", "program": "dft", "energy_above_hull_meV_per_atom": 35, "magnetic_order": "none"}, "notes_on_the_results": {"notes": ["By an estimate from runs of rigid layers, the crystal would gain 3.0 meV/Å² by sliding its layers to another stacking.", "Where the edges lie is less sure than the gap, since other valleys may come close.", "In HSE06, by the DFT code, at the same positions and without spin–orbit coupling, the layer's gap is 2.20 eV, indirect by 0.43 eV. The crystal's gap in HSE06 is 1.90 eV.", "In the DFT code's r²SCAN+rVV10, the layer's gap is 1.43 eV with spin–orbit coupling and 1.83 eV without."]}, "run_times": {"this_property": ["r²SCAN+rVV10 single point, 17 runs (10 atoms): from 25 s to 69 s (both of those: 72 k-points) on 4 vCPUs, summing to 14 min.", "r²SCAN+rVV10 single point, 13 runs (10 atoms, 72 k-points): 19 to 53 s each on 16 vCPUs, summing to 5.4 min.", "r²SCAN+rVV10 relaxation in a fixed cell, 4 runs (10 atoms, 24 k-points, cell with vacuum): from 32 s (5 steps) to 95 s (4 steps) on 16 vCPUs, summing to 3.4 min.", "r²SCAN+rVV10 single point with band energies, 2 runs (10 atoms, bands at 44 k-points, cell with vacuum): 37 s (24 k-points) and 40 s (18 k-points) on 16 vCPUs (AMD EPYC).", "r²SCAN+rVV10 single point with band energies, 2 runs (10 atoms, bands at 16 k-points, cell with vacuum): 75 s (18 k-points) and 76 s (24 k-points) on 4 vCPUs (AMD EPYC).", "HSE06 single point with band energies (10 atoms, 18 k-points, bands at 5 k-points, cell with vacuum): 2.1 min on 32 vCPUs (AMD EPYC).", "HSE06 single point with band energies (10 atoms, 36 k-points, bands at 3 k-points): 95 s on 16 vCPUs (AMD EPYC).", "r²SCAN+rVV10+SOC single point with band energies, 2 runs (10 atoms, 15 k-points, cell with vacuum): 2.6 min (bands at 15 k-points) and 6.8 min (with a search for the band edges) on 16 vCPUs (AMD EPYC).", "Together these used 7.8 vCPU-hours."]}}